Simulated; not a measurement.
{"formula": "La2Pd5Si", "space_group": "I4mm", "property": "orbital make-up of the electronic states", "method": {"name": "r²SCAN, with Löwdin's projections of the states", "program": "our DFT code", "known_error": "In our tests on 61 crystals, our DFT code and VASP agreed within 0.05 eV on a centre and 1 point on a share nine times in ten, but another choice of orbitals often changes a share by 10 to 60% of itself, and typically moves a centre by 0.1 eV, or by 0.3 for an early metal's d and 0.7 for a metal's p."}, "notes": ["Our DFT code projects the states on free atoms' orbitals, made orthogonal by Löwdin's method, and our own script averages over energy, so counts and shares are approximate.", "A shell's centre is the mean energy of the middle 80% of its filled states, over all its element's atoms, and its marks are the means around their 10% and 90% points. Its count includes its share of the bonds, so a formally empty shell has one too.", "Energies are from the Fermi level, and states are counted down to −12 eV, or −17 for La 5d and Si 3p. A shell may have gaps between its marks, so its centre is a mean and needn't be a level. Weight in a distant band can pull a mark far out, and the centre too.", "Densities of states are of both spins, and are converged to about 5%, except beside narrow peaks and in dips. Those at the Fermi level are averaged over about 0.1 eV, so beside a steep edge they take in its tail.", "The rest of the states lies in shells that aren't named, such as most elements' outer s, or in no orbital, as between the atoms. Most metals' empty p shells aren't projected on, so their neighbours' counts and shares take in part of that weight.", "The d shell of La is wide enough to take in part of the neighbours' states, so its weight in the filled states and at the Fermi level can be too high.", "The f shell of La is empty in the free atom, so its count is mixed in from other states, and its weight in the filled states and at the Fermi level depends much on the projection."], "values": {"filled_shells": {"La 5d": {"electrons_per_atom": 1.9, "centre_eV": -3.05, "lower_mark_eV": -5.0, "upper_mark_eV": -0.6}, "La 4f": {"electrons_per_atom": 0.2, "centre_eV": -2.56, "lower_mark_eV": -4.3, "upper_mark_eV": -0.3}, "Pd 4d": {"electrons_per_atom": 9.3, "centre_eV": -3.36, "lower_mark_eV": -4.7, "upper_mark_eV": -2.0}, "Si 3p": {"electrons_per_atom": 3.0, "centre_eV": -3.19, "lower_mark_eV": -5.5, "upper_mark_eV": -0.3}}, "states_at_the_fermi_level_per_eV_per_atom": 0.11, "mean_states_per_eV_per_atom_in_ranges_from_the_fermi_level": {"−1.5 to 0 eV": 0.39, "−0.3 to 0 eV": 0.65, "0 to 0.3 eV": 0.074, "0 to 1.5 eV": 0.58}, "shares_at_the_fermi_level_percent": {"Pd 4d": 35, "Si 3p": 26, "La 5d": 17, "La 4f": 3, "the rest": 19}, "states_at_the_fermi_level_per_eV_per_atom_of_its_element": {"La 5d": 0.075, "La 4f": 0.015, "Pd 4d": 0.062, "Si 3p": 0.23}}, "structure": {"cell": {"a": 6.108, "c": 8.905}, "sites": [["La", "4b", 0, 0.5, 0], ["Pd", "2a", 0, 0, 0.0325], ["Pd", "8c", 0.2273, 0.2273, 0.2528], ["Si", "2a", 0, 0, 0.7622]], "relaxed_in": "r²SCAN", "starting_structure": "a calculated one from the Alexandria database"}, "ground_state": {"method": "r²SCAN", "program": "our DFT code", "energy_above_hull_meV_per_atom": 78, "magnetic_order": "none"}, "notes_on_the_results": {"notes": ["Within 1.5 eV of the Fermi level the density of states, per eV and atom and averaged over about 0.1 eV, is highest (1.12) at the upper end of that range. Within 1.5 eV of the Fermi level it is lowest (0.065) at +0.10 eV."]}, "run_times": {"this_property": ["Our DFT code, r²SCAN single point with density of states (8 atoms, 8×8×8 k-mesh, 15×15×15 k-mesh for the density of states): 27 s on 16 vCPUs (AMD EPYC)."]}}